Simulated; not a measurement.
{"formula": "Ru2Ge3", "space_group": "Pbcn", "property": "point defect", "of": {"defect": "Ru vacancy", "site": ["Ru", "4c", 0, 0.0434, 0.25]}, "method": {"name": "HSE06 supercell at one k-point, with the atoms relaxed from where r²SCAN left them after a search in PBEsol, and corrected for its size, with r²SCAN's changes of energy in a larger supercell of 160 atoms", "program": "VASP 6.6.1, with our DFT code for the band gap and the permittivities, and pydefect 0.10.1 for the correction", "known_error": "This sort of defect wasn't checked systematically, but donors' levels deeper than 0.1 eV were 0.3 eV from measured ones on average, and anion vacancies' 0.5 eV; those tests had no larger supercell and no relaxation in the hybrid."}, "notes": ["An element's sites are numbered in the order in which the structure lists them.", "The remaining notes are on the crystal's structure and ground state.", "In an intermetallic compound, boride, carbide or silicide of a transition metal, the gap in r²SCAN can be too wide as well as too narrow."], "caution": "Some of these results are doubtful; see the notes after them.", "structure": {"cell": {"a": 11.462, "b": 9.248, "c": 5.726}, "sites": [["Ru", "4c", 0, 0.0434, 0.25], ["Ru", "4c", 0, 0.5741, 0.25], ["Ru", "8d", 0.2462, 0.1877, 0.2414], ["Ge", "8d", 0.074, 0.2158, 0.9591], ["Ge", "8d", 0.1344, 0.3989, 0.4025], ["Ge", "8d", 0.1749, 0.0666, 0.5878]], "relaxed_in": "r²SCAN", "starting_structure": "a calculated one from the Materials Project"}, "values": {"host_band_gap_eV": 0.87}, "ground_state": {"method": "r²SCAN", "program": "our DFT code", "energy_above_hull_meV_per_atom": 0, "magnetic_order": "none"}, "notes_on_the_results": {"notes": ["Charges from +2 to −2 were calculated, in a supercell of 80 atoms whose images lie 10.9 Å apart. There, at one mean-value k-point, away from Γ, VASP relaxed 59 defect structures with PBEsol, and then, with r²SCAN, the best at each charge that the defect held. A relaxation stops, often at its first step in the second functional, once it is predicted to gain under 4 meV more in the first or 8 meV in the second, and that gain is counted. One that runs out of steps may have up to 50 meV left. The size correction (after Kumagai and Oba) uses a static permittivity of 57 to 106 by axis, from our DFT code's perturbation theory with r²SCAN. That functional gives this crystal a direct gap of only 0.53 eV, so the permittivity is a rough one, from a coarse k-mesh that avoids the points of high symmetry. Each of three sites of Ru had its own search through the charges. The numbers here are for the site Ru1, on which the defect costs least in r²SCAN, to within 0.1 eV, in mid-gap.", "VASP then relaxed the perfect cell and five of the defect's structures in HSE06, on the same lattice. The perfect cell's atoms moved by up to 0.01 Å, which gained 0.01 eV, and the defect's structures were given the same moves beforehand. The valence-band top is the perfect cell's highest level, moved by r²SCAN's step from its k-point to the true top, and the gap of 0.9 eV is HSE06's by our DFT code.", "With r²SCAN, VASP also relaxed the states that are stable or nearly so in a larger supercell, of 160 atoms whose images lie 14.7 Å apart, and corrected them likewise. That changed their energies by −0.09 eV at +2, −0.04 eV at 0 and +0.04 eV at −2. HSE06 wasn't run in that cell, and its energies at those charges are given the same changes.", "As the Fermi level rises through the gap, the defect's charge seems to go from +2 to 0, then −2. (+2/0) isn't settled: at a charge of +1, its electron might trap itself in so polar a crystal, and no distortion that would trap it was calculated. Whatever that state's energy, the charges +2 and 0 cross 0.41 eV above the valence-band top and 0.46 eV below the conduction-band bottom. The charge of 0 may not be stable at all, since the state at a charge of +1 may lie lower. (0/−2) isn't settled: at a charge of −1, its hole might trap itself in so polar a crystal, and no distortion that would trap it was calculated. Whatever that state's energy, the charges 0 and −2 cross 0.54 eV above the valence-band top and 0.33 eV below the conduction-band bottom. The charge of 0 may not be stable at all, since the state at a charge of −1 may lie lower.", "Counting from the valence-band top, the study from r²SCAN's energies, in the same gap, has (+2/0) unsettled at 0.37 eV; (0/−2) unsettled at 0.45 eV. Not all of that study's levels are settled.", "At a charge of 0, its 8 nearest Ge (at first 2.43 to 2.82 Å away) move by up to 0.2 Å outwards and 0.3 Å inwards. At a charge of −2, its 8 nearest Ge (at first 2.43 to 2.82 Å away) move by up to 0.2 Å inwards. At a charge of +2, its 8 nearest Ge (at first 2.43 to 2.82 Å away) move by up to 0.2 Å outwards and 0.1 Å inwards.", "The defect's own relaxation in HSE06 gained 0.02 eV at +2, 0.14 eV at 0 and 0.02 eV at −2.", "The levels on the other sites are only for information, and are from r²SCAN's energies in the first supercell, counted from HSE06's valence-band top. On Ru2 it costs 0.09 eV more in mid-gap, and has (0/−2) unsettled at 0.29 eV. On Ru3 it costs 0.36 eV more in mid-gap, and has (+2/0) unsettled at 0.16 eV; (0/−2) unsettled at 0.47 eV. So a lower state on another site may have been missed.", "These further numbers aren't settled. States at a charge of +1 and −1 aren't counted, since a carrier is held only weakly or loosely, and a distortion that wasn't calculated might trap it. If they are counted, then by HSE06's own states, at +2, +1, 0, −1 and −2, the metastable (−1/−2) lies 0.37 eV below the conduction-band bottom, the metastable (+2/+1) lies 0.32 eV below the conduction-band bottom, the uncounted state at a charge of −1 misses being stable by 0.04 eV and the uncounted state at a charge of +1 misses being stable by 0.14 eV."]}, "run_times": {"this_property": ["Our DFT code, r²SCAN single point (40 atoms, 16 k-points): 32 s on 4 vCPUs (AMD EPYC).", "Our DFT code, HSE06 single point with band energies (40 atoms, 16 k-points, bands at 4 k-points): 6.2 min on 32 vCPUs (AMD EPYC).", "Our DFT code, r²SCAN single point with band energies (40 atoms, 32 k-points, bands at 4 k-points): 18 s on 16 vCPUs (AMD EPYC).", "Our DFT code, r²SCAN DFPT permittivity and Born charges with their ground state (40 atoms, 16 k-points): 25 min on 16 vCPUs (AMD EPYC).", "Our DFT code, r²SCAN DFPT Γ-point phonons with their ground state (40 atoms, 16 k-points): 6.5 h on 16 vCPUs (AMD EPYC).", "pydefect, finite-size charge corrections, 74 runs: 2 to 4 s each on 4 vCPUs, summing to 2.8 min.", "Its runs, timed or not, include those on the perfect crystal, and the semilocal search for the defect's structures."]}}